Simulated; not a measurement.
{"formula": "Na3FeSiO4(CO3)", "space_group": "P2_1/m", "property": "refractive index and optical absorption", "method": {"name": "r²SCAN+U by independent particles, moved to HSE06's gap, without excitons, local fields, phonons or spin–orbit coupling", "program": "dft", "known_error": "We have no test on magnets, and in our tests on 54 other crystals with direct gaps over 1.2 eV, it missed the refractive index measured below the gap by 3% on average."}, "notes": ["In a magnet one shift for all transitions is crude, and those within an ion's own shell, which colour many such crystals, are missing.", "The onsets share the error of HSE06's gap. In our tests on 44 magnetic insulators of 3d metals, HSE06 missed the measured gap, mostly an edge of absorption, by 0.7 eV on average, and was usually too wide.", "The remaining notes are on the crystal's structure and ground state.", "In our tests on oxides, the gap in r²SCAN with a U missed measured ones by 0.5 eV on average, and was about as often too wide as too narrow.", "r²SCAN+U can choose the wrong magnetic order, or give one to a crystal that really has none."], "structure": {"cell": {"a": 5.149, "b": 6.526, "c": 8.92, "beta": 90.38}, "sites": [["Na", "2e", 0.2343, 0.25, 0.0871], ["Na", "4f", 0.2566, 0.5067, 0.7359], ["Fe", "2e", 0.7896, 0.25, 0.6438], ["Si", "2e", 0.2946, 0.25, 0.4187], ["C", "2e", 0.7306, 0.25, 0.9388], ["O", "2e", 0.1443, 0.25, 0.5779], ["O", "2e", 0.5298, 0.25, 0.8515], ["O", "2e", 0.6082, 0.25, 0.4546], ["O", "2e", 0.7055, 0.25, 0.0814], ["O", "2e", 0.9575, 0.25, 0.8785], ["O", "4f", 0.2259, 0.0507, 0.3155]], "relaxed_in": "r²SCAN+U (U = 2.5 eV on Fe)", "starting_structure": "a calculated one from the Materials Project"}, "values": {"refractive_index_at_long_wavelengths": 1.67, "electronic_permittivity": 2.78, "refractive_index_at_589_nm": 1.7, "refractive_index_at_589_nm_by_polarisation": {"along b": 1.67, "along a": 1.7, "along c": 1.73}, "birefringence_at_long_wavelengths": 0.059, "birefringence_at_589_nm": 0.059, "abbe_number": 28, "onset_of_direct_absorption_at_1_per_μm_eV": 4.14, "onset_above_band_gap_eV": 0.08, "onset_of_direct_absorption_at_10_per_μm_eV": 4.43, "direct_absorption_at_589_nm_per_μm": 0, "efficiency_of_an_ideal_solar_cell_0.5_μm_thick_by_direct_absorption_percent": 0.0}, "ground_state": {"method": "r²SCAN+U", "program": "dft", "energy_above_hull_meV_per_atom": 0, "magnetic_order": "antiferromagnetic"}, "notes_on_the_results": {"notes": ["Every transition is moved up by 1.09 eV, which makes the least direct gap 4.12 eV, as in HSE06. The band gap in HSE06 is 4.06 eV, and without phonons nothing is absorbed between the two.", "The transition across r²SCAN+U's least direct gap is forbidden or nearly so: its Kane energy 2|p|²/m is under 0.01 eV. No transition at that point up to 3.0 eV higher has a mean Kane energy of 1 eV.", "Some polarisation reaches 1 per μm at 4.13 eV, and at 4.31 eV all of them do, a spread of 0.18 eV. The first polarisation lies at 15° from b and the last at 24° from c, 68° apart.", "Up to 11 eV, the mean ε₂, smoothed by 0.1 eV, has peaks of 1.1 at 4.5 eV, 2.2 at 5.2 eV and 2.8 at 9.1 eV."]}, "run_times": {"this_property": ["HSE06 single point with band energies (52 atoms, 12 k-points, bands at 6 k-points, spin-polarised): 2.8 min on 32 vCPUs (Intel Xeon).", "r²SCAN+U single point with independent-particle optics (52 atoms, 60 k-points, 30-point k-mesh for the optics, 343 bands, k·p interpolation between the k-points, spin-polarised): 2.8 min on 16 vCPUs (Intel Xeon).", "r²SCAN+U single point with independent-particle optics (52 atoms, 60 k-points, 1 k-point for the optics, 96 empty bands, spin-polarised): 1.8 min on 16 vCPUs (Intel Xeon).", "Together these used 2.7 vCPU-hours."]}}